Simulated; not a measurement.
{"formula": "C13H9Cu2IN4", "space_group": "P2_1/m", "property": "orbital make-up of the electronic states", "method": {"name": "r²SCAN+rVV10, with Löwdin's projections of the states", "program": "our DFT code", "known_error": "In our tests on 61 crystals, our DFT code and VASP agreed within 0.05 eV on a centre and 1 point on a share nine times in ten, but another choice of orbitals often changes a share by 10 to 60% of itself, and typically moves a centre by 0.1 eV, or by 0.3 for an early metal's d and 0.7 for a metal's p."}, "notes": ["Our DFT code projects the states on free atoms' orbitals, made orthogonal by Löwdin's method, and our own script averages over energy, so counts and shares are approximate.", "A shell's centre is the mean energy of the middle 80% of its filled states, over all its element's atoms, and its marks are the means around their 10% and 90% points. Its count includes its share of the bonds, so a formally empty shell has one too.", "What a shell has below the lowest energy that is counted, as in the 2s bands of N, O and F, is left out, so its count can be short.", "Energies are from the valence-band top, and states are counted down to −12 eV. A shell may have gaps between its marks, so its centre is a mean and needn't be a level. Weight in a distant band can pull a mark far out, and the centre too.", "The shares of the highest filled and the lowest empty state are means over any states that are degenerate with them. Those within 0.3 eV can differ, since a flatter band nearby can outweigh that state.", "The rest of the states lies in shells that aren't named, such as most elements' outer s, or in no orbital, as between the atoms. Most metals' empty p shells aren't projected on, so their neighbours' counts and shares take in part of that weight.", "These states are calculated without spin–orbit coupling, which would split I 5p.", "The remaining notes are on the crystal's structure and ground state.", "r²SCAN binds monovalent Cu in halides too weakly against divalent Cu and the metal, by 0.3 to 0.5 eV for each Cu atom in our tests against measurement. So it makes the real CuCl, CuBr and CuI unstable, and halides with less Cu too stable.", "r²SCAN+rVV10 puts Cu's and Ag's filled d levels too high, so such a compound's gap is typically 0.6 to 1.1 eV too narrow, and can close."], "structure": {"cell": {"a": 5.416, "b": 15.337, "c": 7.422, "beta": 89.76}, "sites": [["Cu", "4f", 0.0501, 0.1496, 0.1096], ["C", "2e", 0.5088, 0.25, 0.7839], ["C", "4f", 0.2456, 0.5215, 0.1512], ["C", "4f", 0.3299, 0.5255, 0.6835], ["C", "4f", 0.3622, 0.678, 0.1525], ["C", "4f", 0.3681, 0.0619, 0.7211], ["C", "4f", 0.413, 0.5871, 0.193], ["C", "4f", 0.4943, 0.0867, 0.2675], ["N", "4f", 0.17, 0.7058, 0.0502], ["N", "4f", 0.2837, 0.0636, 0.1847], ["H", "2e", 0.3524, 0.25, 0.6946], ["H", "4f", 0.0715, 0.5388, 0.089], ["H", "4f", 0.1659, 0.5477, 0.6139], ["H", "4f", 0.2324, 0.1105, 0.6826], ["H", "4f", 0.4812, 0.6554, 0.7037], ["I", "2e", 0.0045, 0.25, 0.4127]], "relaxed_in": "r²SCAN+rVV10", "starting_structure": "a measured one from the Crystallography Open Database"}, "values": {"filled_shells": {"Cu 3d": {"electrons_per_atom": 9.7, "centre_eV": -1.35, "lower_mark_eV": -3.0, "upper_mark_eV": -0.5}, "C 2p": {"electrons_per_atom": 2.5, "centre_eV": -5.93, "lower_mark_eV": -9.6, "upper_mark_eV": -2.3}, "N 2p": {"electrons_per_atom": 3.3, "centre_eV": -5.77, "lower_mark_eV": -9.5, "upper_mark_eV": -2.3}, "H 1s": {"electrons_per_atom": 0.6, "centre_eV": -7.04, "lower_mark_eV": -9.8, "upper_mark_eV": -4.7}, "I 5p": {"electrons_per_atom": 5.6, "centre_eV": -1.95, "lower_mark_eV": -3.1, "upper_mark_eV": -0.3}}, "shares_within_0.3_eV_of_the_valence_band_top_percent": {"Cu 3d": 55, "I 5p": 22, "N 2p": 7, "C 2p": 6, "H 1s": 1, "the rest": 9}, "shares_within_0.3_eV_of_the_conduction_band_bottom_percent": {"C 2p": 64, "N 2p": 24, "Cu 3d": 3, "I 5p": 1, "the rest": 8}, "shares_of_the_highest_filled_state_percent": {"Cu 3d": 55, "I 5p": 24, "N 2p": 8, "C 2p": 5, "the rest": 8}, "shares_of_the_lowest_empty_state_percent": {"C 2p": 61, "N 2p": 25, "Cu 3d": 5, "I 5p": 1, "the rest": 8}}, "ground_state": {"method": "r²SCAN+rVV10", "program": "our DFT code", "energy_above_hull_meV_per_atom": 230, "magnetic_order": "none"}, "notes_on_the_results": {"notes": ["The remaining notes are on the crystal's structure and ground state.", "Its volume ends 6% smaller than in the measured structure from which it began. The calculation leaves out thermal and zero-point expansion."]}, "run_times": {"this_property": ["Our DFT code, r²SCAN+rVV10 single point with density of states (58 atoms, 60 k-points, 320-point k-mesh for the density of states): 2.3 min on 16 vCPUs (AMD EPYC)."]}}